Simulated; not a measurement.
{"formula": "Ba3SmInS6", "space_group": "R-3c", "property": "band gap under pressure", "method": {"name": "r²SCAN+rVV10, from cells of slightly less and more volume with the shape and atoms relaxed, at 0 K", "program": "our DFT code", "known_error": "In our tests of r²SCAN on nine mostly stiff crystals without moments, the gap's dE/d ln V was on average 1.0 eV from the measured one and its dE/dP 7 meV per GPa, though a soft crystal's error per GPa can be many times that; none of those tests used our PAW files with 4f in the core."}, "notes": ["With 4f held in the core, the band edges are those of the other electrons, and the real crystal may have a 4f level between them.", "The remaining notes are on the crystal's structure and ground state.", "Sm is calculated as trivalent, with its 4f electrons held in the core, so their moment and levels are left out. Its PAW file is pslibrary's, regenerated with an added f projector that was set by agreement with VASP.", "Sm's empty 4f level may really lie below the conduction band, and narrow the gap.", "The gap in r²SCAN+rVV10 is usually too narrow, unless a real 4f level lies inside it."], "values": {"gap_slope_with_pressure_meV_per_GPa": 56.5, "gap_slope_with_log_volume_eV": -3.06, "least_direct_gap_slope_with_log_volume_eV": -3.08, "hydrostatic_bulk_modulus_GPa": 54.2}, "structure": {"cell": {"a": 12.119, "c": 13.909}, "sites": [["Ba", "18e", 0.38, 0, 0.25], ["Sm", "6a", 0, 0, 0.25], ["In", "6b", 0, 0, 0], ["S", "36f", 0.0271, 0.1847, 0.3847]], "relaxed_in": "r²SCAN+rVV10", "starting_structure": "a measured one from the Crystallography Open Database"}, "ground_state": {"method": "r²SCAN+rVV10", "program": "our DFT code", "energy_above_hull_meV_per_atom": 0, "band_gap_eV": 2.85, "magnetic_order_without_4f_moments": "none"}, "notes_on_the_results": {"notes": ["With 2% less and more volume (steps of 0.02 in ln V), and the shape and atoms relaxed, the pressure changes by +1.13 and −1.03 GPa, which is a bulk modulus of 54.2 GPa. Each 1% of volume changes a by 0.37% and c by 0.26%.", "The r²SCAN+rVV10 gap changes by +61 meV when squeezed and by −62 meV when stretched, so dE/d ln V is −3.06 eV and dE/dP is 56.5 meV per GPa.", "The least direct gap changes by +62 meV when squeezed and by −61 meV when stretched, so its dE/d ln V is −3.08 eV and its dE/dP is 56.9 meV per GPa."]}, "run_times": {"this_property": ["Our DFT code, r²SCAN+rVV10 relaxation in a fixed cell, 5 runs (22 atoms, 80 k-points): from 15 s (2 steps) to 27 s (3 steps) on 16 vCPUs (AMD EPYC), summing to 93 s.", "Our DFT code, r²SCAN+rVV10 single point with band energies, 3 runs (22 atoms, 3×3×3 k-mesh, bands at 24 k-points): 13 to 14 s each on 16 vCPUs (AMD EPYC), summing to 41 s.", "Together these used 36 vCPU-minutes."]}}